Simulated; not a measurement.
{"formula": "Y2Fe2Si2C", "space_group": "C2/m", "property": "relaxed structure and formation energy", "method": {"name": "r²SCAN", "program": "dft", "known_error": "On magnetic metals in our tests, it missed measured formation enthalpies by 0.08 eV per atom and volumes by 2% on average."}, "notes": ["A learned potential took the relaxation's first steps, and DFT finished it. No distortion of lower symmetry was looked for, except any that an order of spins or orbitals brings, so the crystal may be unstable against one.", "The hull is built from a list of measured and predicted phases of these elements, in the same method. Most of those were relaxed by a learned potential and then loosely by DFT, which in a few left the potential's cell as it was.", "In our tests the cohesive energies of 22 transition metals missed by 0.4 eV per atom on average, and a compound carries its elements' errors in proportion.", "The states at the Fermi level are averaged over about 0.1 eV.", "Our list of phases has no other structure of this formula, so none was compared.", "r²SCAN puts the magnetic metals Cr, Fe and Co too low in energy beside many of their compounds, so one that has been made can seem unstable, most of all where that element is among its competing phases. In our tests, the formation energies of CoSb, Co₂P, Zr₂Co, HfCo₂, FeGe, FeSi and Cr₃Si lay about 0.1 to 0.2 eV per atom above measured ones, but those of Pt's alloys with Cr or Fe (CrPt₃, FePt, FePt₃ and Fe₃Pt) lay about as far below.", "r²SCAN can give a metal moments that are too large, or that the real one lacks, and can choose the wrong order."], "caution": "Some of these results are doubtful; see the notes after them.", "structure": {"cell": {"a": 10.712, "b": 3.938, "c": 6.811, "beta": 130.12}, "sites": [["Y", "4i", 0.4413, 0, 0.7069], ["Fe", "4i", 0.2007, 0, 0.0979], ["Si", "4i", 0.1595, 0, 0.7143], ["C", "2a", 0, 0, 0]], "relaxed_in": "r²SCAN", "before_relaxation": {"source": "a calculated one from the Materials Project", "space_group": "C2/m", "cell": {"a": 10.554, "b": 3.922, "c": 6.734, "beta": 129.44}, "sites": [["Y", "4i", 0.4401, 0, 0.7053], ["Fe", "4i", 0.2011, 0, 0.0954], ["Si", "4i", 0.1619, 0, 0.7173], ["C", "2a", 0, 0, 0]]}}, "values": {"formation_energy_eV_per_atom": -0.619, "energy_above_hull_meV_per_atom": 0, "cohesive_energy_eV_per_atom": 5.55, "band_gap_eV": 0.0, "states_at_fermi_level_per_eV_per_atom": 0.33, "unenhanced_sommerfeld_coefficient_mJ_per_K2_per_mol_of_atoms": 0.77, "density_g_per_cm3": 5.41, "volume_Å3_per_atom": 15.69, "magnetic_order": "antiferromagnetic", "kind_of_order_is_decided_in_this_method": true, "net_moment_μB_per_formula_unit": 0.0, "dimensions_of_bonding": 3, "is_polar": false, "nearest_neighbours_Å": {"Fe–C": 1.79, "Fe–Si": 2.3, "Y–C": 2.58}, "neighbours": {"Y": "2 C at 2.58 Å (100° apart), 6 Fe at 3.03 to 3.25 Å, 5 Si (2 at 3.03 and 3 at 3.05 Å) and 1 Y at 3.32 Å [1 more Si at 3.48 Å]", "Fe": "1 C at 1.79 Å, 3 Si (2 at 2.30 and 1 at 2.35 Å), 2 Fe at 2.93 Å and 6 Y at 3.03 to 3.25 Å", "Si": "3 Fe (2 at 2.30 and 1 at 2.35 Å), 1 Si at 2.71 Å and 5 Y (2 at 3.03 and 3 at 3.05 Å) [1 more Y at 3.48 Å]", "C": "2 Fe at 1.79 Å (180° apart) and 4 Y at 2.58 Å [CFe₂Y₄ octahedron, angles 80 to 100°]"}, "lowest_mixture_of_other_formulas": [{"formula": "YFe2SiC", "space_group": "Cmcm", "share_of_atoms": 0.714, "formation_energy_eV_per_atom": -0.447, "structure_is_from": "the Materials Project"}, {"formula": "YSi", "space_group": "Cmcm", "share_of_atoms": 0.286, "formation_energy_eV_per_atom": -0.9, "structure_is_from": "the Materials Project"}], "energy_above_that_mixture_meV_per_atom": -42}, "measured": ["Measurements find no magnetic order, down to 2 K, by specific heat and Mössbauer spectroscopy (Susilo et al., Journal of Alloys and Compounds, 2019).", "The measured Sommerfeld coefficient is 16.3 mJ/K² per mole of formula units, from 2 to 17 K, from the heat capacity (Susilo et al., Annual Condensed Matter and Materials Meeting, 2016).", "Measured: Sommerfeld coefficient 2.33 mJ/(K² mol of atoms) (from 2 to 17 K, from the heat capacity)."], "notes_on_the_results": {"notes": ["The formation energy is relative to hcp Y (ferromagnetic in r²SCAN, unlike the real metal; the moments lower it by about 40 meV per atom), ferromagnetic bcc Fe, diamond Si and graphite.", "The relaxed crystal is itself among the listed phases, one from the Materials Project, and the Materials Project or the COD lists a sample in its space group.", "In its magnetic order, a distortion shifts atoms by up to 0.02 Å, which is averaged out in the structure that is given."]}, "run_times": {"relaxation_and_ground_state": ["r²SCAN single point, 7 runs (7 atoms): from 6 s (400 k-points, light settings) to 55 s (400 k-points, spin-polarised, light settings) on 4 vCPUs (AMD EPYC), summing to 2.2 min.", "r²SCAN single point, 31 runs: from 6 s (7 atoms, 864 k-points) to 70 s (7 atoms, 480 k-points, spin-polarised, light settings) on 16 vCPUs, summing to 13 min.", "r²SCAN relaxation, 8 runs: from 21 s (7 atoms, 360 k-points, 8 steps) to 4.5 min (14 atoms, 225 k-points, spin-polarised, 11 steps) on 16 vCPUs (AMD EPYC), summing to 19 min.", "r²SCAN single point with band energies (14 atoms, 432 k-points, bands at 524 k-points, spin-polarised): 83 s on 16 vCPUs (AMD EPYC).", "Together these used 9.0 vCPU-hours."]}}